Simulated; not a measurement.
{"formula": "Ti3Si", "space_group": "Pm-3m", "property": "Bader charges", "method": {"name": "r²SCAN, with Bader's analysis of the density", "program": "our DFT code", "known_error": "In our tests on over 100 crystals, our DFT code's and VASP's mean charges of an element differed by 0.01 e in the median, and by about 0.3 e at most, in perchlorates, where our DFT code's match a calculation with all the electrons."}, "notes": ["A Bader charge is not an oxidation state: in a salt it's usually smaller, and in an alloy it also counts how the atoms share the space.", "Our own script averages the atoms' charges, and gives any maximum of the density on a bond between two like atoms of a non-metal or metalloid to those atoms.", "Electrons between the atoms, as in an electride, count as an atom's unless the density has a maximum there."], "structure": {"cell": {"a": 3.96}, "sites": [["Ti", "3c", 0, 0.5, 0.5], ["Si", "1a", 0, 0, 0]], "relaxed_in": "r²SCAN", "starting_structure": "a calculated one from the Open Quantum Materials Database"}, "values": {"mean_charges_e": {"Ti": 0.67, "Si": -2.0}, "mean_basin_volumes_Å3": {"Ti": 12.9, "Si": 23.5}}, "ground_state": {"method": "r²SCAN", "program": "our DFT code", "energy_above_hull_meV_per_atom": 97, "magnetic_order": "none"}, "notes_on_the_results": {"notes": ["The remaining notes are on the crystal's structure and ground state.", "Another structure of this formula, one from the Materials Project in space group P4_2/n, lies 89 meV per atom below the crystal."]}, "run_times": {"this_property": ["Our DFT code, r²SCAN single point with Bader charges (4 atoms, 3,456 k-points): 10 s on 4 vCPUs (Intel Xeon)."]}}